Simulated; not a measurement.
{"material": "amorphous Si₅₈Ta₃₂Mg₁₀ oxide", "family": "silicate, aluminate and oxynitride glasses", "design": {"Al": 0, "Mg": 10, "Sr": 0, "La": 0, "Y": 0, "Sc": 0, "Ta": 32, "Ti": 0, "nitrogen": 0}, "nominal_atomic_percent": {"Si": 18.95, "Ta": 10.46, "Mg": 3.27, "O": 67.32}, "method": "A learned potential (a NEP fitted to r²SCAN) cooled 16 melts of about 401 atoms from 3788 K at 7 K/ps in LAMMPS. Anions were kept from pairing in the melts, and any percentage of N in the name is of the anions. The densities and neighbours are the potential's, at 300 K, over the 16 that stayed amorphous. The mean coordination counts the anions around a cation, which lie within 2.7 Å of Mg, 2.1 Å of Si and 2.6 Å of Ta. The neighbours are counted in the same way. The rest are means over small cells, which the potential quenched faster. r²SCAN in the DFT code relaxed the atoms without spin, in a cell whose volume the potential had set, and HSE06 was run on the result. A gap lies between a cell's highest filled and lowest empty levels at Γ, so tail and defect states count. The formation energy is from the elements' crystals and O₂ and N₂ molecules, with no correction. The quench is many orders of magnitude faster than any real melt's, and the glass has no hydrogen or pores, so a deposited film may be denser or lighter. This composition may crystallise or unmix when it is really melted.", "check_against_measurements": {"summary": "This method's density was compared with 56 measurements on bulk silicate, aluminate and oxynitride glasses, of which 23 were new after the potential's last refit. It was 4% low on average and 11% low at worst, in the only glass with Ta, and a change between two glasses was off by 3.7% (root mean square). Only one glass had Ti, and every one with nitrogen also had Mg, Sr, Sc, Y or La. The number density is the same quantity over the known mean mass, so it has the same errors. No deposited film was compared, and nor was any gap, formation energy or coordination number.", "properties": {"density": {"bar": "met", "least_change_taken_as_resolved": "8%"}, "number density": {"bar": "met", "least_change_taken_as_resolved": "8%"}}}, "density_g_per_cm3": {"mean": 3.932, "standard_error": 0.022}, "atoms_per_nm3": {"mean": 66.081, "standard_error": 0.369}, "mean_coordination": {"mean": 4.48, "standard_error": 0.008}, "formation_energy_ev_per_atom": {"mean": -2.919, "standard_error": 0.005}, "r2scan_gap_ev": {"mean": 3.924, "standard_error": 0.094}, "hse06_gap_ev": {"mean": 5.08, "standard_error": 0.096}, "each_glass_density_g_per_cm3": [4.054, 4.03, 3.809, 3.95, 3.862, 3.891, 3.882, 3.939, 3.883, 4.043, 4.088, 3.773, 3.885, 3.952, 3.916, 3.952], "neighbours": {"Mg": {"O": {"number": 4.679, "distance_angstrom": 2.082}}, "Si": {"O": {"number": 4.002, "distance_angstrom": 1.627}}, "Ta": {"O": {"number": 5.283, "distance_angstrom": 1.964}}}, "small_cells": {"asked": 6, "relaxed": 6, "with_hse06": 6, "whose_relaxation_ended_early": 0, "with_crystalline_order": 0}, "run_times": ["a learned potential's quench at 7 K/ps in LAMMPS, 4 melts to a run, 4 runs (401 atoms): 3,547 to 3,625 s each on 4 vCPUs (AMD EPYC).", "a learned potential's quench of 6 small cells in LAMMPS (79 atoms): 180 s on 4 vCPUs (AMD EPYC).", "r²SCAN relaxation, 6 runs (77 to 79 atoms): 29 to 68 s each on 16 vCPUs (AMD EPYC, Intel Xeon).", "r²SCAN single point, 6 runs (77 to 79 atoms): 5 to 9 s each on 16 vCPUs (AMD EPYC, Intel Xeon).", "HSE06 single point, 6 runs (77 to 79 atoms): 16 to 26 s each on 16 vCPUs (AMD EPYC, Intel Xeon)."]}